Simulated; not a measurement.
{"formula": "La8InGa2", "space_group": "C2/m", "property": "plasma frequency and Fermi velocity", "method": {"name": "r²SCAN", "program": "The DFT code and BoltzTraP2 26.3.1", "known_error": "In our tests on 28 metals, its plasma frequencies missed the measured ones by 13% in the median and were mostly too high, most of all in the magnets Fe and FeSn, at 1.7 and 2.6 times the measured."}, "notes": ["BoltzTraP2 interpolated the bands from 1200 irreducible k-points. The sums over the Fermi surface are at 300 K, without spin–orbit coupling. The plasma frequency is Drude's, unscreened. All electrons are taken to have one mean free path λ, which isn't calculated. Correlations that make electrons heavier are left out."], "structure": {"cell": {"a": 8.979, "b": 14.671, "c": 5.855, "beta": 111.88}, "sites": [["La", "4g", 0, 0.2354, 0], ["La", "4i", 0.4103, 0, 0.2038], ["La", "8j", 0.1918, 0.1147, 0.565], ["In", "2a", 0, 0, 0], ["Ga", "4h", 0, 0.3068, 0.5]], "relaxed_in": "r²SCAN", "starting_structure": "a calculated one from the Alexandria database"}, "values": {"plasma_frequency_eV": 2.2, "rms_fermi_velocity_1e5_m_per_s": 2.74, "resistivity_times_mean_free_path_1e-16_ohm_m2": 30.0, "lowest_plasma_frequency_eV": 1.83, "highest_plasma_frequency_eV": 2.55, "resistivity_times_mean_free_path_along_best_axis_1e-16_ohm_m2": 23.1, "resistivity_times_mean_free_path_along_worst_axis_1e-16_ohm_m2": 42.8}, "ground_state": {"method": "r²SCAN", "program": "dft", "energy_above_hull_meV_per_atom": 74, "magnetic_order": "none"}, "notes_on_the_results": {"notes": ["The plasma frequency is 2.55 eV at 12° from the normal to the bc plane, 2.16 at 12° from c and 1.83 along b, with a root mean square of 2.20. On their own k-mesh, these sums have 0.80 states per eV and atom at the Fermi level.", "The resistivity times λ is 23.1 × 10⁻¹⁶ Ω m² at 16° from the normal to the bc plane, 30.0 at 16° from c and 42.8 along b, with a harmonic mean of 30.0."]}, "run_times": {"this_property": ["r²SCAN single point with band energies, 7 runs (11 atoms, 147 k-points): from 28 s (bands at 69 k-points) to 1.7 min (bands at 320 k-points) on 16 vCPUs (Intel Xeon), summing to 8.1 min.", "BoltzTraP2, band interpolation and Boltzmann transport, 4 runs (11 atoms, 9 bands): from 3 s (69 irreducible k-points) to 7 s (1,200 irreducible k-points) on 4 vCPUs (AMD EPYC), summing to 18 s.", "Together these used 2.2 vCPU-hours."]}}